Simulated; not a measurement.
{"formula": "MgZrZn", "space_group": "I4mm", "property": "Bader charges", "method": {"name": "r²SCAN, with Bader's analysis of the density", "program": "our DFT code", "known_error": "In our tests on over 100 crystals, our DFT code's and VASP's mean charges of an element differed by 0.01 e in the median, and by about 0.3 e at most, in perchlorates, where our DFT code's match a calculation with all the electrons."}, "notes": ["A Bader charge is not an oxidation state: in a salt it's usually smaller, and in an alloy it also counts how the atoms share the space.", "Our own script averages the atoms' charges, and gives any maximum of the density on a bond between two like atoms of a non-metal or metalloid to those atoms.", "Electrons between the atoms, as in an electride, count as an atom's unless the density has a maximum there."], "caution": "The crystal's structure or ground state is in some doubt; see the notes after the results.", "structure": {"cell": {"a": 3.107, "c": 12.033}, "sites": [["Mg", "2a", 0, 0, 0], ["Zr", "2a", 0, 0, 0.3025], ["Zn", "2a", 0, 0, 0.6488]], "relaxed_in": "r²SCAN", "starting_structure": "a calculated one from the Alexandria database"}, "values": {"mean_charges_e": {"Mg": 1.32, "Zr": 0.05, "Zn": -1.37}, "mean_basin_volumes_Å3": {"Mg": 8.0, "Zr": 25.4, "Zn": 24.6}}, "ground_state": {"method": "r²SCAN", "program": "our DFT code", "energy_above_hull_meV_per_atom": 66, "magnetic_order": "ferromagnetic", "kind_of_order_is_decided_in_this_method": false}, "notes_on_the_results": {"notes": ["The remaining notes are on the crystal's structure and ground state.", "The magnetic order is undecided, since the lowest states are too close to rank with confidence. DFT often gives a metal weak moments that the real one lacks, so this one's may not be real."]}, "run_times": {"this_property": ["Our DFT code, r²SCAN single point with Bader charges (3 atoms, 3,888 k-points, spin-polarised): 1.9 min on 4 vCPUs (AMD EPYC)."]}}